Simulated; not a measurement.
{"fragment": "Al(C2H5)2Cl", "formula": "AlC4H10Cl", "face": "Al₃Sc(111)", "about": "Part of a network of reactions for the thermal atomic layer deposition of Al3Sc on itself. The slab was cut from the crystal at rev-vdW-DF2's lattice (a = 4.094 Å), and is 7.3 Å thick, with its lowest 50% of atoms held and Al and Sc outermost. In rev-vdW-DF2 it had the lowest surface energy of 9 endings of 5 low-index faces that aren't polar, each in its smallest cell, at chemical potentials midway between those of the film's equilibria with its two neighbouring solids. In rev-vdW-DF2's tests of this slab with Cl, CO and an adatom, a finer k-mesh than the energies' moved an energy of adsorption by up to 0.03 eV (2.3%), a wider cell (where the site was the same) by 0.04 eV (2.8%), and more held layers by 0.11 eV (7.6%), where the percentages are of those energies' mean size.", "method": "Plane-wave PAW DFT. rev-vdW-DF2 made the structures and vibrations, from starts that learned potentials proposed, and r²SCAN+rVV10, optB88-vdW and RPBE are single points on those structures. optB88-vdW is close kin to rev-vdW-DF2, so their agreement shows little, and RPBE has no dispersion, so it binds large fragments too weakly. A star marks what is adsorbed. Each fragment is alone in its cell on a clean face, where a film that grows is crowded and rough. Energies are electronic, with no zero-point energy unless they say so. The slab is Al48Sc16, with its lowest 32 atoms held, in a cell of 1.16 nm² by 25 Å, with a dipole correction. Its k-mesh is 2×2 shifted for structures and 3×3 shifted for energies, which are extrapolated from a Gaussian smearing of 0.2 eV. Each energy had a search for lower electronic states. rev-vdW-DF2's also tested for a magnet, and the other methods have spin only where it found one. Free molecules and solids were relaxed in rev-vdW-DF2 too, in cells and meshes of their own, and each method has one cutoff for them and the slab. Atoms count as bonded within 1.22 times the sum of their covalent radii plus 0.1 Å, and hollows of different stacking aren't told apart. Wavenumbers are with the slab held still, so by the reduced mass the stretch of a bond to one of its atoms is too low, by up to about half where that atom is much the lighter.", "search": "The learned potential PET-MAD relaxed 112 starts, which were made by docking it at random sites. It then tried 96 changes to the lowest. Another learned potential relaxed 144 more starts. DFT relaxed 5 of the proposed structures.", "known_errors": ["Against 9 binding energies of H, O and small molecules on Ru, Rh and Ir, derived from measurements, the mean absolute error was 0.33 eV (29% of the mean size) in rev-vdW-DF2, 0.49 (43%) in r²SCAN+rVV10, 0.33 (29%) in optB88-vdW and 0.29 (25%) in RPBE. In rev-vdW-DF2, all of them were too strong. RPBE's error is mostly that of NH₃ and two alkanes, which it binds too weakly or not at all. In rev-vdW-DF2, 7 differences between them of over 0.2 eV (0.61 on average) were 25% off, and 100% had the right sign. So rev-vdW-DF2 missed our pass mark (0.2 eV and 25%, with differences under 50% off and 85% right in sign). Trends between faces are barely tested. No measured case had a halogen, a precursor or a large ligand, or was on Mo or a compound.", "In all 26 whole reactions that were checked against tabulated enthalpies (of metal halides, carbonyls and RuO₄), all four methods put the way from the gaseous precursor to the film too far uphill, by a mean 1.6 to 1.9 eV a molecule (47% to 57% of the mean size). Their spread doesn't show this error, and how it's shared among the steps is unknown.", "A random 75 early fragments were searched again, about three times as hard and from another seed. In rev-vdW-DF2 that found a state over 0.1 eV lower (3% of a mean formation energy) in 6 of them, by at most 0.8 eV. The larger ones among them had had about 50 to 65 starts on PET-MAD, where later ones have 112."], "adsorption_energy_eV": {"reaction": "Al(C2H5)2Cl(g) → Al(C2H5)2Cl*", "rev-vdW-DF2": -1.69, "r²SCAN+rVV10": -1.74, "optB88-vdW": -1.77, "RPBE": -0.51, "range": "1.26 eV, 88% of their mean size (0.08 eV without RPBE)", "signs": "agree"}, "formation_energy_eV": {"reaction": "Al(solid) + 4 CH4(g) + HCl(g) → Al(C2H5)2Cl* + 3.5 H2(g)", "rev-vdW-DF2": 0.03, "r²SCAN+rVV10": 0.27, "optB88-vdW": -0.27, "RPBE": 1.63, "range": "1.90 eV, 345% of their mean size (0.54 eV without RPBE)", "signs": "differ"}, "desorption": {"about": "Whole, by detailed balance with an ideal gas, assuming that every collision sticks with no barrier, on 15 sites a nm². It may react sooner. The adsorbate's atoms vibrate harmonically on a rigid slab, with imaginary modes and those under 50 cm⁻¹ raised to that, which understates the entropy of what is loosely bound.", "°C": [200, 300, 400], "rev-vdW-DF2_zero_point_change_on_adsorbing_eV": -0.03, "free_energy_of_adsorption_at_10_Pa_eV": {"rev-vdW-DF2": [-0.38, -0.11, 0.16], "r²SCAN+rVV10": [-0.43, -0.16, 0.11], "optB88-vdW": [-0.45, -0.18, 0.09], "RPBE": [0.8, 1.07, 1.34]}, "log10_rate_constant_per_s": {"rev-vdW-DF2": [-0.2, 2.9, 5.0], "r²SCAN+rVV10": [-0.7, 2.4, 4.6], "optB88-vdW": [-0.9, 2.2, 4.4], "RPBE": [12.4, 13.2, 13.8], "range": [13.3, 11.0, 9.4], "range_without_RPBE": [0.7, 0.7, 0.6]}}, "in_rev-vdW-DF2": {"bonded": "Al to 2 Al and 1 Sc; Cl to 1 Sc", "bonds_to_the_slab_Å": {"Al1–Al(s)": [2.89, 2.91], "Al1–Sc(s)": [3.23], "Cl16–Sc(s)": [2.55]}, "own_bonds_Å": {"Al1–C2": 2.0, "C2–C5": 1.53, "Al1–C9": 2.0, "C9–C12": 1.53, "Al1–Cl16": 2.3}, "bader_charge_e": -0.47, "bader_charges_e": {"Al1": 1.82, "C2": -0.63, "C5": 0.04, "C9": -0.63, "C12": 0.04, "Cl16": -0.81}, "work_function_eV": {"clean": 4.43, "with_it": 4.42}, "d_band_centre_of_the_bonded_atoms_when_clean_eV": 1.95, "largest_move_of_a_slab_atom_Å": 0.23, "wavenumbers_cm-1": "43 54 60 77 85 95 107 113 115 142 170 187 225 240 251 358 496 543 593 626 861 887 922 932 992 995 1147 1154 1195 1200 1327 1330 1381 1388 1390 1393 1428 1436 2808 2811 2887 2889 2937 2938 2945 2946 2984 2987", "poses_and_their_eV_above_it_on_the_structures_mesh": [["Al to 2 Al and 1 Sc; Cl to 1 Sc", 0.0], ["Al to 2 Al and 1 Sc; Cl to 1 Sc", 0.05]], "structure_Å": "Al1 0.00 0.00 2.42; C2 -1.70 -0.57 3.31; H3 -1.54 -0.27 4.36; H4 -2.53 0.06 2.94; C5 -2.11 -2.04 3.27; H6 -2.27 -2.39 2.23; H7 -1.33 -2.71 3.68; H8 -3.04 -2.25 3.82; C9 1.71 -0.57 3.30; H10 2.54 0.06 2.92; H11 1.55 -0.26 4.35; C12 2.11 -2.05 3.27; H13 3.05 -2.25 3.80; H14 2.25 -2.41 2.22; H15 1.34 -2.70 3.70; Cl16 0.00 2.30 2.58; Sc(s) 0.01 2.17 0.03; Al(s) -1.43 -0.35 -0.06; Al(s) 1.46 -0.34 -0.07"}, "run_times": ["a search for a fragment's poses with the learned potential PET-MAD (80 atoms): 1,025 s on 16 vCPUs (Intel Xeon).", "relaxations with a learned potential, and not DFT (80 atoms): 23 s on one shared H100.", "rev-vdW-DF2 relaxation of a slab, 6 runs (64 to 80 atoms): 17 to 371 s each on 16 vCPUs (AMD EPYC, Intel Xeon).", "rev-vdW-DF2 single point on a slab, with a search for lower electronic states, 3 runs (64 to 80 atoms): 14 to 282 s each on 16 vCPUs (AMD EPYC, Intel Xeon).", "r²SCAN+rVV10 single point on a slab, with a search for lower electronic states, 2 runs (64 to 80 atoms): 59 to 83 s each on 16 vCPUs (AMD EPYC).", "optB88-vdW single point on a slab, with a search for lower electronic states, 2 runs (64 to 80 atoms): 23 to 148 s each on 16 vCPUs (AMD EPYC, Intel Xeon).", "RPBE single point on a slab, with a search for lower electronic states, 2 runs (64 to 80 atoms): 12 to 23 s each on 16 vCPUs (AMD EPYC).", "rev-vdW-DF2 force constants of an adsorbate by finite differences in the DFT code, 3 runs (80 atoms): 256 to 1,132 s each on 16 vCPUs (AMD EPYC, Intel Xeon)."]}